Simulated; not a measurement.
{"formula": "MnRu5", "space_group": "Cm", "property": "relaxed structure and formation energy", "method": {"name": "r²SCAN", "program": "dft", "known_error": "On magnetic metals in our tests, it missed measured formation enthalpies by 0.08 eV per atom and volumes by 2% on average. Its competing phases and elements may have used any of our builds. Put on one zero, their energies agreed within 0.13 meV per atom in nine of ten, but about one magnetic run in fifty ended in another state."}, "notes": ["A learned potential took the relaxation's first steps, and DFT finished it. No distortion of lower symmetry was looked for, except any that an order of spins or orbitals brings, so the crystal may be unstable against one.", "The hull is built from a list of measured and predicted phases of these elements, in the same method. Most of those were relaxed by a learned potential and then loosely by DFT, which in a few left the potential's cell as it was.", "In our tests the cohesive energies of 22 transition metals missed by 0.4 eV per atom on average, and a compound carries its elements' errors in proportion.", "The states at the Fermi level are averaged over about 0.1 eV.", "A label such as Ru1 counts that element's sites, in the structure's order.", "The formation energy is relative to antiferromagnetic δ-Mn (lower in r²SCAN than its usual form) and hcp Ru.", "r²SCAN can give a metal moments that are too large, or that the real one lacks, and can choose the wrong order."], "caution": "Some of these results are doubtful; see the notes after them.", "values": {"formation_energy_eV_per_atom": -0.01, "energy_above_hull_meV_per_atom": 30, "cohesive_energy_eV_per_atom": 5.8, "band_gap_eV": 0.0, "states_at_fermi_level_per_eV_per_atom": 0.8, "unenhanced_sommerfeld_coefficient_mJ_per_K2_per_mol_of_atoms": 1.89, "density_g_per_cm3": 11.52, "volume_Å3_per_atom": 13.46, "magnetic_order": "antiferromagnetic", "kind_of_order_is_decided_in_this_method": true, "net_moment_μB_per_formula_unit": 0.0, "dimensions_of_bonding": 3, "is_polar": true, "nearest_neighbours_Å": {"Mn–Ru": 2.61, "Ru–Ru": 2.62}, "neighbours": {"Mn": "10 Ru at 2.61 to 2.70 Å and 2 Mn at 2.71 Å [anticuboctahedron]", "Ru1": "11 Ru at 2.62 to 2.71 Å and 1 Mn at 2.65 Å [anticuboctahedron]", "Ru2": "10 Ru at 2.62 to 2.71 Å and 2 Mn at 2.70 Å [anticuboctahedron]", "Ru3": "10 Ru at 2.62 to 2.71 Å and 2 Mn at 2.67 Å [anticuboctahedron]", "Ru4": "10 Ru at 2.62 to 2.71 Å and 2 Mn at 2.69 Å [anticuboctahedron]", "Ru5": "3 Mn (1 at 2.61 and 2 at 2.67 Å) and 9 Ru at 2.62 to 2.71 Å [anticuboctahedron]"}, "lowest_mixture_of_other_formulas": [{"formula": "Ru", "share_of_atoms": 0.667}, {"formula": "MnRu", "space_group": "Pm-3m", "share_of_atoms": 0.333, "formation_energy_eV_per_atom": -0.122, "structure_is_by_analogy": true}], "energy_above_that_mixture_meV_per_atom": 30}, "structure": {"cell": {"a": 9.729, "b": 2.706, "c": 6.323, "beta": 104.06}, "sites": [["Mn", "2a", 0, 0, 0], ["Ru", "2a", 0.0566, 0, 0.6106], ["Ru", "2a", 0.3325, 0, 0.6652], ["Ru", "2a", 0.3862, 0, 0.2794], ["Ru", "2a", 0.6664, 0, 0.3324], ["Ru", "2a", 0.7251, 0, 0.9422]], "relaxed_in": "r²SCAN", "before_relaxation": {"source": "a calculated one from the Alexandria database", "space_group": "Cm", "cell": {"a": 9.719, "b": 2.7, "c": 6.319, "beta": 103.69}, "sites": [["Mn", "2a", 0, 0, 0], ["Ru", "2a", 0.0562, 0, 0.6168], ["Ru", "2a", 0.3361, 0, 0.6739], ["Ru", "2a", 0.3923, 0, 0.2731], ["Ru", "2a", 0.6663, 0, 0.3315], ["Ru", "2a", 0.7202, 0, 0.9487]]}}, "notes_on_the_results": {"notes": ["Another structure of this formula, one from Alexandria in space group P-62m, lies 16 meV per atom above the crystal.", "In its magnetic order, a distortion shifts atoms by up to 0.01 Å, which is averaged out in the structure that is given."]}, "run_times": {"relaxation_and_ground_state": ["The learned potential PET-OMat, first guess at the structure, which DFT may not use (6 atoms): 11 s on 4 vCPUs (AMD EPYC).", "r²SCAN single point, 3 runs (6 atoms, spin-polarised): from 15 s (120 k-points) to 40 s (588 k-points, light settings) on 4 vCPUs (Intel Xeon), summing to 91 s.", "r²SCAN single point, 12 runs (spin-polarised): from 15 s (6 atoms, 640 k-points, light settings) to 2.4 min (24 atoms, 160 k-points, light settings) on 16 vCPUs (Intel Xeon), summing to 11 min.", "r²SCAN relaxation, 3 runs (spin-polarised): from 31 s (6 atoms, 480 k-points, 6 steps) to 85 s (12 atoms, 594 k-points, 3 steps) on 16 vCPUs (Intel Xeon), summing to 2.9 min.", "r²SCAN single point with band energies, 2 runs (12 atoms, 594 k-points, bands at 338 k-points, spin-polarised): 62 s to 2.2 min each on 16 vCPUs.", "Together these used 4.6 vCPU-hours."]}}